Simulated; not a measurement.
{"formula": "Bi3AsSe3", "space_group": "P2_1/m", "property": "dielectric response", "method": {"name": "r²SCAN perturbation theory for the field, and r²SCAN+rVV10 finite displacements for the vibrations, at 0 K", "program": "dft", "known_error": "In our tests of r²SCAN on salts of Pb or Bi, without spin–orbit coupling, the electronic permittivity was typically 26% too low where it was over 10 (6 crystals)."}, "notes": ["The indices and the reflectance, at normal incidence, hold well below the gap and above the vibrations, and the polarisability is by Clausius and Mossotti's relation. A single permittivity is a mean over directions, and the single index and the reflectance follow from the mean electronic permittivity. The principal indices are listed lowest first, and the birefringence is their spread.", "Tensors have x along a and y in the plane of a and b, and a Born tensor is that of the atom at its site's listed position, with a row for each direction of the field. An element's sites are numbered in the structure's order.", "The listed frequencies are harmonic, at Γ and transverse, with each degenerate set given once. Stability away from Γ wasn't calculated.", "The remaining notes are on the crystal's structure and ground state.", "Without spin–orbit coupling, the gap in r²SCAN+rVV10 of a compound of Pb, Bi or Po can be far wider than the real one, as it is in PbTe and Bi₂Te₃.", "With spin–orbit coupling a gap in r²SCAN+rVV10 is usually too narrow, so it needn't be nearer the real one than the gap without."], "caution": "Some of these results are doubtful; see the notes after them.", "values": {"static_permittivity": null, "electronic_permittivity": 29.8, "ionic_permittivity": null, "refractive_index": 5.46, "principal_refractive_indices": [5.188, 5.266, 5.908], "birefringence": 0.72, "reflectance_below_the_gap": 0.477, "electronic_polarisability_Å3_per_formula_unit": 45.0, "static_permittivity_tensor": null, "electronic_permittivity_tensor": [[27.1, 0, -0.4], [0, 34.9, 0], [-0.4, 0, 27.5]], "born_charges_e": [{"site": "Bi1", "mean": 8.64, "tensor": [[7.44, 0, 1.4], [0, 10.35, 0], [1.78, 0, 8.12]]}, {"site": "Bi2", "mean": 5.51, "tensor": [[2.41, 0, -1.03], [0, 6.39, 0], [-1.88, 0, 7.72]]}, {"site": "Bi3", "mean": 6.07, "tensor": [[6.95, 0, -1.01], [0, 7.8, 0], [-0.73, 0, 3.46]]}, {"site": "As", "mean": -6.77, "tensor": [[-5.86, 0, -0.05], [0, -8.05, 0], [0, 0, -6.41]]}, {"site": "Se1", "mean": -4.51, "tensor": [[-1.65, 0, 0.33], [0, -3.36, 0], [0.88, 0, -8.52]]}, {"site": "Se2", "mean": -2.45, "tensor": [[-1.44, 0, -0.04], [0, -3.59, 0], [0.25, 0, -2.31]]}, {"site": "Se3", "mean": -6.49, "tensor": [[-7.85, 0, 0.4], [0, -9.55, 0], [-0.29, 0, -2.06]]}], "infrared_active_frequencies_cm-1": [7, 30, 44, 56, 69, 69, 77, 78, 85, 98, 108, 121, 128, 142, 154, 161, 170, 172], "permittivity_that_each_adds": null, "other_optical_frequencies_cm-1": [18, 22, 31, 34, 43, 53, 64, 71, 75, 80, 83, 92, 104, 113, 124, 134, 140, 156, 169, 178, 180], "highest_polar_longitudinal_frequency_cm-1": 181}, "structure": {"cell": {"a": 8.431, "b": 4.177, "c": 11.841, "beta": 93.71}, "sites": [["Bi", "2e", 0.1283, 0.25, 0.3645], ["Bi", "2e", 0.1584, 0.25, 0.881], ["Bi", "2e", 0.6295, 0.25, 0.3508], ["As", "2e", 0.1361, 0.25, 0.6317], ["Se", "2e", 0.0947, 0.25, 0.1315], ["Se", "2e", 0.6019, 0.25, 0.1188], ["Se", "2e", 0.6404, 0.25, 0.6198]], "relaxed_in": "r²SCAN+rVV10", "starting_structure": "a calculated one from the Alexandria database"}, "ground_state": {"method": "r²SCAN+rVV10", "program": "dft", "energy_above_hull_meV_per_atom": 59, "magnetic_order": "none"}, "notes_on_the_results": {"notes": ["The least direct gap is only 0.60 eV in r²SCAN+rVV10, whose gaps are usually too narrow, and spin–orbit coupling is left out, so the electronic permittivity and the figures that follow from it may be far off.", "The static permittivity is too unsure to count as a result. A polar vibration, at 7 cm⁻¹, is too near zero to tell whether the crystal would distort, since for such a vibration a real frequency under 20 cm⁻¹ can't be told from an imaginary one. As calculated, the static permittivity would be 13239 along b, and from 99.4 to 138 in the plane of a and c, with a mean of 4492. The polar vibrations' mean frequency, weighted by what each adds and taken over inverse squares, is only roughly 7 cm⁻¹.", "The lowest optical vibration's kinetic energy is 53% Bi, 31% Se and 16% As, and the highest one's 59% Se, 30% As and 11% Bi.", "Spin–orbit coupling closes the gap in r²SCAN+rVV10, so these values, which leave it out, may be far off.", "The structure's symmetry forbids piezoelectricity."]}, "run_times": {"this_property": ["r²SCAN+rVV10 finite-difference Γ-point phonons with their ground state, 2 runs (14 atoms): 15 s (100 k-points) and 39 s (378 k-points) on one H100 GPU.", "r²SCAN DFPT permittivity and Born charges with their ground state (14 atoms, 100 k-points, 800-point k-mesh for the density and further k-points of its own for the field's response): 15 s on one H100 GPU.", "Together these used 70 s of an H100."]}}